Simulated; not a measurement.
{"formula": "CrPaO4", "space_group": "Pbcn", "property": "electric field gradients and quadrupole couplings", "method": {"name": "r²SCAN+U (U = 1 eV on Cr)", "program": "dft", "known_error": "In our tests on 74 crystals, none a known magnet or with a U, 83 quadrupole couplings lay typically 10% from the measured ones, but small ones can be far off, and in four salts with nearly degenerate d orbitals Fe's Mössbauer splittings were mostly 1.6 to 3 times too large."}, "notes": ["The gradients are for atoms at rest. Vzz is the tensor's principal value of largest size. A coupling is the size of eQVzz/h, for the isotope's tabulated quadrupole moment Q (Stone, IAEA, INDC(NDS)-0833, 2021). A site's number counts its element's sites in the structure's order.", "Spin–orbit coupling is left out, which can move the gradients at and beside Pa. In our tests it moved some heavy elements' by next to nothing, and Bi's in Bi₂Se₃ by over half.", "The gradients are those of the magnetic state, whose order, uneven filling of the orbitals or slight distortion can give a site a gradient or an asymmetry that the structure's symmetry forbids. Where it makes a site's atoms differ, the largest is given. An NQR line leaves out the hyperfine field of that order, which would split it.", "The remaining notes are on the crystal's structure and ground state.", "Few compounds of Pa have been made, so a missing competing phase is likelier than usual.", "In our tests on oxides, the gap in r²SCAN with a U missed measured ones by 0.5 eV on average, and was about as often too wide as too narrow.", "With spin–orbit coupling a gap in r²SCAN+U is usually too narrow, so it needn't be nearer the real one than the gap without.", "r²SCAN+U can choose the wrong magnetic order, or give one to a crystal that really has none."], "caution": "Some of these results are doubtful; see the notes after them.", "structure": {"cell": {"a": 4.965, "b": 11.874, "c": 5.076}, "sites": [["Cr", "4c", 0, 0.0627, 0.25], ["Pa", "4c", 0, 0.3348, 0.25], ["O", "8d", 0.2171, 0.1879, 0.0933], ["O", "8d", 0.2248, 0.0509, 0.5686]], "relaxed_in": "r²SCAN+U (U = 1 eV on Cr)", "starting_structure": "a guess, made by putting other elements into another crystal's structure, and relaxing or resizing it with learned potentials"}, "values": {"sites": {"Cr": {"Vzz_1e21_V_per_m2": -0.75, "asymmetry": 0.62, "isotope": "53Cr", "quadrupole_coupling_size_MHz": 2.71, "highest_NQR_line_MHz": 1.44}, "Pa": {"Vzz_1e21_V_per_m2": null}, "O1": {"Vzz_1e21_V_per_m2": 2.88, "asymmetry": 0.88, "Vzz_axis": "towards a neighbouring Cr", "isotope": "17O", "quadrupole_coupling_size_MHz": 1.78, "highest_NQR_line_MHz": 0.481}, "O2": {"Vzz_1e21_V_per_m2": -3.65, "asymmetry": 0.17, "Vzz_axis": "at 86° to its shortest bond (to Cr)", "isotope": "17O", "quadrupole_coupling_size_MHz": 2.26, "highest_NQR_line_MHz": 0.674}}}, "ground_state": {"method": "r²SCAN+U", "program": "dft", "energy_above_hull_meV_per_atom": 0, "magnetic_order": "antiferromagnetic"}, "notes_on_the_results": {"notes": ["In 10²¹ V/m², Vzz comes out as +25.5 (asymmetry 0.71) at Pa. That isn't given as a value, since the f shell may be partly filled, and this calculation can't be relied on for which of its orbitals are filled.", "By Löwdin's projections, O1's p orbital along the axis of Vzz holds 1.59 electrons, and the two across it 1.63 each on average; O2's p orbital along the axis of Vzz holds 1.70 electrons, and the two across it 1.60 each on average. These counts move charge from anions to cations, so they compare only between sites with like neighbours, and to about 0.03 electron. In our tests an imbalance of under 0.2 electron followed the gradient poorly.", "Where the asymmetry is near 1, Vzz's sign and axis say little."]}, "run_times": {"this_property": ["r²SCAN+U single point with electric field gradients (24 atoms, 144 k-points, spin-polarised): 74 s on 16 vCPUs (Intel Xeon).", "r²SCAN+U single point (24 atoms, 144 k-points, spin-polarised): 60 s on 16 vCPUs (AMD EPYC).", "Together these used 36 vCPU-minutes."]}}